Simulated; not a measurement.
{"formula": "Ni2NbSn", "space_group": "Fm-3m", "property": "sound speeds, the Debye temperature, and rough estimates of the thermal conductivity", "method": {"name": "Christoffel's equation for sound, starting from the crystal as relaxed in LAK", "program": "VASP 6.6.1", "run_in": "LAK", "by_quantity": ["Debye temperature, longitudinal speed of sound, transverse speed of sound: LAK, from the elastic constants"], "in_general": "The elastic constants, from strained cells in the ground state's own method, give the speeds and the Debye temperature. Cahill's model gives the conductivity of a glass, and Slack's formula a rough one for the crystal, with no scattering calculated and the anharmonicity guessed from Poisson's ratio. In our test on 51 measured crystals, with r²SCAN's elastic constants, Slack's was typically off by a factor of 2.6, either way. The ground state's own program gives the stresses. Our own scripts fit the elastic constants to them, and apply the published formulas."}, "structure": {"cell": {"a": 6.25}, "sites": [["Ni", "8c", 0.25, 0.25, 0.25], ["Nb", "4a", 0, 0, 0], ["Sn", "4b", 0.5, 0.5, 0.5]], "relaxed_in": "LAK", "starting_structure": "a measured one from the Crystallography Open Database"}, "values": {"longitudinal_sound_speed_of_a_polycrystal_in_km/s": 5.1, "shear_sound_speed_of_a_polycrystal_in_km/s": 2.32, "Debye_mean_of_the_sound_speeds_in_km/s": 2.55, "highest_sound_speed_in_any_direction_in_km/s": 5.58, "lowest_sound_speed_in_any_direction_in_km/s": 1.54, "acoustic_impedance_of_a_polycrystal_in_MRayl": 45.7, "Debye_temperature_from_the_elastic_constants_in_K": 306, "least_lattice_thermal_conductivity_at_300_K_by_Cahill's_model_in_W/(m_K)": 0.8, "lattice_thermal_conductivity_at_300_K_by_Slack's_formula_in_W/(m_K)": null}, "notes_on_the_results": {"notes": ["Sound, from the elastic constants by VASP's LAK: in a polycrystal 5.10 km/s lengthwise and 2.32 in shear, from a bulk modulus of 169 GPa, a shear modulus of 48.2 GPa and a density of 8.95 g/cm³. Its acoustic impedance is 45.7 MRayl.", "The three waves' speeds in km/s are 4.70, 3.04 and 3.04 along a. Over all directions they range from 1.54 to 5.58.", "Debye temperature: 306 K, from a mean speed of 2.55 km/s, which is over the single crystal's directions and weights the slowest waves most.", "Cahill's model gives 0.80 W/(m K) at 300 K for the conductivity that its lattice would have as a glass, which is roughly the least that it could have.", "In LAK it is a metal, whose electrons carry and scatter heat, so Slack's estimate is left out."]}, "run_times": {"this_calculation": ["The learned potential PET-OMat, finite-difference Hessian to precondition DFT's relaxation, 2 runs (4 atoms): 9 to 10 s each on 4 vCPUs (Intel Xeon).", "VASP, LAK relaxation in a fixed cell for the elastic constants (4 atoms, 17×17×17 k-mesh, 2 steps): 11 min on 32 vCPUs (AMD EPYC).", "VASP, LAK relaxation in a fixed cell for the elastic constants (4 atoms, 17×17×17 k-mesh, 6 steps): 49 min on 16 vCPUs (AMD EPYC).", "Together these used 19 vCPU-hours."]}}